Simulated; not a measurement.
{"material": "amorphous Si₆₄Ba₃₆ oxynitride with 64% N", "family": "silicate glasses and oxynitrides", "design": {"base": "Si", "second": "Ba", "second_percent": 36, "third": null, "third_percent": 0, "fourth": null, "fourth_percent": 0, "nitrogen": 64}, "nominal_atomic_percent": {"Ba": 16.05, "N": 35.46, "O": 19.95, "Si": 28.54}, "method": "One cell of this glass, which learned potentials quenched from the melt and DFT then relaxed. One cell's values scatter about the glass's. Springs kept the hot anions from pairing. So fast a quench leaves more disorder than a real glass has, and the composition may really crystallise or unmix. VASP then calculated the cells in r²SCAN+rVV10 at one k-point, without spin. A cell counts as relaxed if no force is over 0.15 eV/Å. A learned potential proposes how the ions follow a strain or a field, and directions in which it slides are pinned. That can leave one cell's modulus a fifth too high. The moduli are Voigt's averages, an upper bound. Neighbours are counted within 1.32 times the cation's usual distance to its three nearest anions, and their means are over the cations. The mean bond length averages each kind of bond's median. The formation energy is from the elements' crystals and molecules, whose runs had their own cutoff and k-meshes, with no correction. The electrons' responses are plain r²SCAN's. The spectrum is of independent electrons on a finer mesh, with the empty bands raised by HSE06's shift. Tauc's line is fitted where α is 30,000 to 200,000 per cm, and no gap is given where it ends well below the cells' lowest transitions. The index is at 633 nm, from ε∞ in a finite field, with that spectrum's dispersion.", "check_against_measurements": {"summary": "Against measurements on dense films and bulk glasses of oxides and oxynitrides, this method's mean error, and its root-mean-square error in a change, were: density 1% low and 5% (45 cases); Young's modulus 18% low and 21% (29 cases); index 1% high and 3% (34 cases); dielectric constant κ 3% low and 37% (76 cases); Tauc gap 13% low and 23% (31 cases, and 1 with no value). Over amorphous materials of all sorts, they were 1% high and 2% for 50 bond lengths, and 1% high and 13% for 53 coordination numbers. No formation energy or thermal conductivity was compared.", "properties": {"density": {"bar": "met", "least_change_taken_as_resolved": "12%"}, "Young's modulus": {"bar": "missed, with an error in a change of 21% (23% among films), against a bar of 11% and 64% for predicting no change", "least_change_taken_as_resolved": "26%"}, "refractive index": {"bar": "missed, with an error in a change of 4.1% among films, against a bar of 3.5% and 19% for predicting no change", "least_change_taken_as_resolved": "7%"}, "dielectric constant κ": {"bar": "missed, with an error in a change of 37% (45% among films), against a bar of 15% and 90% for predicting no change", "least_change_taken_as_resolved": "45%"}, "Tauc gap": {"bar": "missed, with an error in a change of 23%, against a bar of 9% and 39% for predicting no change", "least_change_taken_as_resolved": "26%"}, "mean bond length": {"bar": "missed, with an error in a change of 2.7% among films, against a bar of 2% and 22% for predicting no change", "least_change_taken_as_resolved": "4%"}, "mean coordination number": {"bar": "missed, with an error in a change of 13% (15% among films), against a bar of 10% and 69% for predicting no change", "least_change_taken_as_resolved": "17%"}}}, "atoms_in_the_cell": {"Ba": 16, "N": 36, "O": 20, "Si": 29}, "density_g_per_cm3": 3.94, "youngs_modulus_gpa": 75.919, "mean_coordination": 5.067, "mean_bond_length_angstrom": 2.275, "formation_energy_ev_per_atom": -1.864, "static_dielectric_constant": 11.277, "refractive_index": 1.891, "tauc_gap_ev": 3.825, "bulk_modulus_gpa": 58.868, "shear_modulus_gpa": 29.539, "electronic_dielectric_constant": 3.456, "hse06_gap_between_levels_at_gamma_ev": 3.223, "failures": [], "structure_from_the_learned_potential": {"cubic_cell_side_angstrom": 11.741, "positions_angstrom": {"Ba": [[11.449, 4.16, 11.147], [8.014, 7.992, 7.683], [6.89, 0.238, 1.408], [10.604, 11.374, 10.312], [9.545, 8.106, 0.052], [1.971, 7.611, 4.404], [4.539, 3.494, 0.346], [8.99, 2.785, 6.956], [3.206, 1.356, 9.443], [5.04, 9.725, 10.297], [6.04, 4.904, 7.884], [0.573, 7.217, 8.517], [9.886, 5.916, 3.95], [2.267, 0.247, 4.411], [6.2, 11.056, 5.993], [11.487, 1.162, 2.153]], "N": [[1.583, 5.034, 7.311], [8.591, 10.566, 8.462], [11.088, 4.385, 5.604], [5.456, 3.288, 4.545], [1.663, 6.092, 0.056], [7.376, 6.995, 3.03], [7.641, 2.683, 0.272], [2.682, 10.939, 10.748], [1.042, 5.484, 2.811], [8.274, 4.355, 9.874], [10.841, 4.456, 8.501], [5.953, 8.264, 0.793], [8.011, 1.507, 9.291], [4.429, 10.555, 1.227], [10.487, 1.735, 4.604], [0.505, 8.063, 1.983], [7.597, 4.082, 2.652], [0.787, 9.967, 5.775], [1.195, 2.808, 4.003], [6.322, 2.173, 6.969], [5.361, 8.67, 3.235], [6.417, 5.452, 0.639], [7.106, 6.87, 10.363], [10.659, 10.317, 1.422], [5.93, 11.717, 8.766], [5.285, 5.74, 3.318], [8.115, 9.558, 2.174], [3.82, 3.238, 6.936], [1.654, 10.843, 1.724], [0.88, 9.85, 8.755], [3.001, 4.943, 4.832], [11.011, 0.008, 7.522], [5.827, 2.825, 9.745], [9.091, 5.323, 0.574], [2.64, 8.206, 10.113], [8.674, 11.739, 5.864]], "O": [[4.395, 0.929, 5.458], [10.261, 9.51, 4.035], [1.697, 0.357, 7.34], [7.9, 4.277, 5.273], [0.348, 2.547, 6.825], [11.363, 7.548, 5.429], [3.255, 1.235, 0.612], [6.019, 7.385, 5.664], [7.708, 1.788, 4.125], [8.52, 5.619, 7.544], [3.375, 3.856, 2.692], [3.321, 7.94, 1.19], [10.099, 3.056, 1.474], [9.17, 0.005, 3.097], [4.37, 6.465, 11.048], [7.638, 10.943, 10.921], [9.98, 9.435, 6.623], [0.474, 1.716, 9.382], [0.469, 9.412, 11.321], [9.89, 6.693, 9.578]], "Si": [[1.097, 6.578, 1.56], [2.964, 11.341, 0.685], [2.906, 7.203, 11.412], [7.568, 11.526, 9.411], [1.927, 4.239, 3.501], [11.571, 2.899, 4.997], [9.415, 5.305, 8.844], [7.508, 2.818, 10.348], [4.961, 2.362, 5.985], [5.894, 6.857, 11.556], [4.556, 8.949, 1.663], [0.054, 4.319, 7.135], [6.739, 5.528, 2.327], [6.322, 1.65, 8.561], [0.37, 1.264, 7.856], [5.904, 7.204, 4.086], [7.842, 5.491, 11.164], [9.505, 10.989, 7.103], [9.581, 10.175, 2.692], [11.072, 9.13, 5.41], [8.642, 3.712, 1.226], [0.729, 10.666, 7.324], [9.074, 0.87, 4.5], [2.754, 4.342, 6.404], [7.197, 3.366, 4.188], [1.745, 9.646, 10.208], [4.391, 4.434, 3.901], [0.495, 9.661, 1.285], [6.915, 8.467, 2.253]]}}, "structure_relaxed_by_dft": {"cubic_cell_side_angstrom": 11.736, "positions_angstrom": {"Ba": [[11.383, 4.112, 11.127], [8.044, 8.06, 8.023], [6.88, 0.292, 1.444], [10.639, 11.418, 10.353], [9.59, 8.09, 0.119], [1.977, 7.605, 4.398], [4.568, 3.556, 0.284], [9.009, 2.744, 6.962], [3.226, 1.406, 9.427], [5.052, 9.76, 10.346], [6.128, 4.929, 7.326], [0.655, 7.141, 8.632], [9.867, 5.956, 4.007], [2.262, 0.232, 4.41], [6.24, 10.973, 6.097], [11.511, 1.164, 2.157]], "N": [[1.616, 4.961, 7.314], [8.604, 10.638, 8.489], [11.078, 4.389, 5.609], [5.43, 3.239, 4.493], [1.69, 6.089, 0.062], [7.351, 6.993, 3.081], [7.482, 2.776, 0.226], [2.683, 10.975, 10.742], [1.004, 5.466, 2.805], [8.287, 4.402, 9.863], [10.832, 4.454, 8.493], [5.954, 8.292, 0.849], [7.983, 1.573, 9.264], [4.434, 10.565, 1.228], [10.462, 1.76, 4.597], [0.502, 8.059, 1.973], [7.609, 4.069, 2.661], [0.783, 9.978, 5.776], [1.193, 2.803, 4.017], [6.3, 2.101, 6.881], [5.335, 8.669, 3.29], [6.453, 5.487, 0.656], [7.185, 6.956, 10.448], [10.667, 10.319, 1.441], [5.923, 0.003, 8.79], [5.267, 5.699, 3.284], [8.123, 9.556, 2.194], [3.708, 3.012, 6.779], [1.667, 10.852, 1.717], [0.884, 9.814, 8.757], [2.996, 4.92, 4.807], [11.024, 0.009, 7.535], [5.78, 2.896, 9.633], [9.118, 5.284, 0.599], [2.668, 8.239, 10.16], [8.686, 11.733, 5.867]], "O": [[4.48, 0.771, 5.304], [10.259, 9.503, 4.058], [1.713, 0.344, 7.367], [7.815, 4.256, 5.307], [0.329, 2.537, 6.825], [11.389, 7.539, 5.435], [3.282, 1.265, 0.61], [5.88, 7.218, 5.678], [7.703, 1.775, 4.123], [8.567, 5.705, 7.499], [3.339, 3.836, 2.646], [3.318, 7.949, 1.243], [9.993, 2.874, 1.328], [9.176, 0.012, 3.094], [4.409, 6.52, 11.084], [7.649, 11.024, 10.948], [9.982, 9.429, 6.657], [0.471, 1.738, 9.388], [0.477, 9.434, 11.324], [9.903, 6.703, 9.589]], "Si": [[1.078, 6.564, 1.555], [2.975, 11.367, 0.686], [2.934, 7.225, 11.452], [7.567, 11.596, 9.43], [1.908, 4.228, 3.484], [11.556, 2.909, 4.989], [9.418, 5.321, 8.818], [7.433, 2.897, 10.283], [4.94, 2.228, 5.88], [5.931, 6.9, 11.598], [4.556, 8.967, 1.705], [0.06, 4.312, 7.135], [6.749, 5.522, 2.338], [6.292, 1.683, 8.508], [0.385, 1.262, 7.858], [5.843, 7.159, 4.081], [7.868, 5.513, 11.181], [9.519, 10.993, 7.113], [9.586, 10.176, 2.712], [11.072, 9.119, 5.436], [8.588, 3.68, 1.191], [0.735, 10.647, 7.336], [9.069, 0.867, 4.498], [2.721, 4.226, 6.346], [7.17, 3.339, 4.17], [1.756, 9.67, 10.213], [4.364, 4.397, 3.854], [0.509, 9.669, 1.292], [6.916, 8.477, 2.305]]}}, "run_times": ["melt and quench on the learned potential PET-MAD-S 1.6 (with VASP's single points, to correct its pressure), 6 runs (101 to 103 atoms): 6,644 to 7,407 s each on 4 vCPUs (AMD EPYC).", "r²SCAN+rVV10 relaxation in VASP, 6 runs (101 to 103 atoms): 708 to 3,387 s each on 16 vCPUs (AMD EPYC).", "r²SCAN response to a field in VASP, 4 runs (101 to 103 atoms): 1,178 to 2,770 s each on 16 vCPUs (AMD EPYC, Intel Xeon).", "r²SCAN+rVV10 force constants in VASP, 4 runs (101 to 103 atoms): 769 to 994 s each on 16 vCPUs (AMD EPYC, Intel Xeon).", "r²SCAN+rVV10 elastic constants in VASP, 6 runs (101 to 103 atoms): 1,043 to 1,500 s each on 16 vCPUs (AMD EPYC, Intel Xeon).", "HSE06 levels in VASP, 4 runs (101 to 103 atoms): 147 to 248 s each on 16 vCPUs (AMD EPYC, Intel Xeon).", "r²SCAN optical spectrum in VASP, 4 runs (101 to 103 atoms): 458 to 1,165 s each on 16 vCPUs (AMD EPYC, Intel Xeon)."]}